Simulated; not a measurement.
{"formula": "Ca2Au4ZnSi3", "space_group": "P-4m2", "property": "Bader charges", "method": {"name": "r²SCAN, with Bader's analysis of the density", "program": "our DFT code", "known_error": "In our tests on over 100 crystals, our DFT code's and VASP's mean charges of an element differed by 0.01 e in the median, and by about 0.3 e at most, in perchlorates, where our DFT code's match a calculation with all the electrons."}, "notes": ["Sites are numbered by element in the order of the structure's list, and are given only where an element's atoms differ by 0.05 e or more.", "A Bader charge is not an oxidation state: in a salt it's usually smaller, and in an alloy it also counts how the atoms share the space.", "Our own script averages the atoms' charges, and gives any maximum of the density on a bond between two like atoms of a non-metal or metalloid to those atoms.", "Electrons between the atoms, as in an electride, count as an atom's unless the density has a maximum there.", "The values leave out spin–orbit coupling."], "structure": {"cell": {"a": 4.29, "c": 10.37}, "sites": [["Ca", "2g", 0, 0.5, 0.2474], ["Au", "1a", 0, 0, 0], ["Au", "1b", 0.5, 0.5, 0], ["Au", "2g", 0, 0.5, 0.6343], ["Zn", "1c", 0.5, 0.5, 0.5], ["Si", "1d", 0, 0, 0.5], ["Si", "2g", 0, 0.5, 0.8668]], "relaxed_in": "r²SCAN", "starting_structure": "a calculated one from the Alexandria database"}, "values": {"mean_charges_e": {"Ca": 1.45, "Au": -1.15, "Zn": 0.4, "Si": 0.43}, "charges_of_unlike_sites_e": {"Au1": -0.9, "Au2": -0.9, "Au3": -1.39, "Si1": 0.32, "Si2": 0.48}, "mean_basin_volumes_Å3": {"Ca": 13.8, "Au": 25.2, "Zn": 14.2, "Si": 16.1}}, "ground_state": {"method": "r²SCAN", "program": "our DFT code", "energy_above_hull_meV_per_atom": 6, "magnetic_order": "none"}, "run_times": {"this_property": ["Our DFT code, r²SCAN single point with Bader charges (10 atoms, 486 k-points): 34 s on 4 vCPUs (AMD EPYC)."]}}